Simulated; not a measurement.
{"material": "amorphous Hf₁O₁.₇₁N₀.₁₉ on monolayer WSe₂", "family": "amorphous insulators on monolayer channels", "design": {"channel": "WSe2", "host": "Hf", "guest": null, "share": 0.3, "nitrogen": 0.1}, "what": "one periodic stack of amorphous Hf₁O₁.₇₁N₀.₁₉ and monolayer WSe₂, with two interfaces", "formula": "Hf41W12H8N8O74Se24", "method": "A stack is periodic, with one perfect trigonal prismatic sheet of 12 formula units between the two faces of a film of the insulator. The film was melted and quenched alone by the learned potential PET-MAD, with every mass set to 25 u, and four hydrogens on each face, which extra anions balance (two H₂O in an oxide). Restraints kept it within 21 Å, the anions apart, and each hydrogen on an anion near its face. That potential, with D3's dispersion, laid the sheet on the film and set the stack's height. Then r²SCAN+rVV10 relaxed its atoms for up to about eight steps at Γ, and r²SCAN at one other k-point lined up the sheet and the film's middle by the potentials at their atoms. The insulator's edges are medians over 6 cells of the glass alone, which PET-MAD quenched and r²SCAN relaxed. They are from PBE0 with 1/ε∞ of exact exchange, in one snapshot of PET-MAD's zero-point and 300 K vibrations. The sheet is cut from the 2H crystal, as r²SCAN+rVV10 relaxes that. Its edges are the free sheet's in HSE06, each moved as spin–orbit coupling moves r²SCAN's. The code is our DFT code, but for the crystal, the spin–orbit shifts and the glass's ε∞, which are VASP's.", "check_against_measurements": {"summary": "This method failed its check, against 20 barriers for holes by photoemission on MoS₂ and WS₂ of one or more layers. A change of insulator was 1.31 eV off (root mean square), where 0.5 was allowed and predicting no change gives 1.28. The values were 1.0 eV off, and the worst, one each of TiO₂ and ZnO, 2.5 eV. Three changes of channel on silica were 0.95 eV off, against 0.57. Six conduction edges by internal photoemission were from 0.4 eV too low to 1.4 eV too high. These figures are from before hydrogen was tethered to the anions in the melt. The channel's gap, which the barrier for electrons subtracts, is unchecked, as are the density, the permittivity and the bonds.", "properties": {}}, "caveats": ["The barriers rest on the dipoles of the film's faces, which the potential and the assumed amount of hydrogen set, and the standard errors leave that out. The potential feels no long-range field, and nothing keeps a film unpolarised. So a stack's barriers are for the film's middle, between faces whose own can differ by 2 eV. An insulator that is grown on a sheet may meet it quite differently, and its screening of the sheet's gap isn't included.", "A stack has a gap if r²SCAN gives it over 0.3 eV at its one k-point. The others are averaged in, and the mean is unsound if they are the majority.", "By our own rule, a cell is partly crystallised if its cations' strongest Bragg peak is over half a perfect crystal's. Glassy ones have 0.15 to 0.4 of it, and some lie between.", "The hybrid's gaps of these glasses can miss those of real films by about 2 eV either way. Silica's is 9.9 eV against a measured 8.9 (Afanas'ev and Stesmans, 2000).", "The quick quench leaves defects in some films, such as molecules of water, or silicon with under four anions."], "this_stack": {"electron_barrier_ev": 1.515, "hole_barrier_ev": 2.019, "r2scan_gap_at_one_k_point_ev": 2.318}, "mean_of_all_stacks": {"electron_barrier_ev": 1.568, "hole_barrier_ev": 1.964, "percent_with_a_gap": 100.0}, "partly_crystallised": false, "strongest_bragg_peak_of_the_cations": 0.384, "closest_pair_across_without_hydrogen": {"atoms": "Se–O", "angstrom": 3.11}, "hydrogens_on_no_anion": 0, "quench_ps": 14.1, "structure_from_learned_potential": {"lattice_angstrom": [[11.424, 0.0, 0.0], [-5.712, 9.894, 0.0], [0.0, 0.0, 25.655]], "sites_fractional": [["W", 0.1637, 0.6737, 0.0653], ["Se", 0.8316, 0.3413, 0.0001], ["Se", 0.8313, 0.341, 0.1302], ["W", 0.3311, 0.0077, 0.0654], ["Se", 0.9978, 0.674, 0.0003], ["Se", 0.9975, 0.674, 0.1303], ["W", 0.165, 0.1742, 0.0654], ["Se", 0.8312, 0.8403, 0.0004], ["Se", 0.8315, 0.8409, 0.1302], ["W", 0.3299, 0.5061, 0.0655], ["Se", 0.9986, 0.1744, 0.0004], ["Se", 0.9983, 0.1745, 0.1301], ["W", 0.4974, 0.8418, 0.0657], ["Se", 0.1647, 0.5075, 0.0004], ["Se", 0.164, 0.5072, 0.1303], ["W", 0.4977, 0.3405, 0.0653], ["Se", 0.1646, 0.0075, 0.0004], ["Se", 0.1644, 0.0074, 0.1303], ["W", 0.6656, 0.6742, 0.0655], ["Se", 0.3315, 0.3411, 0.0004], ["Se", 0.3312, 0.3405, 0.1305], ["W", 0.8325, 0.0076, 0.0652], ["Se", 0.4975, 0.6751, 0.0021], ["Se", 0.4978, 0.6736, 0.1297], ["W", 0.6648, 0.1754, 0.0651], ["Se", 0.3312, 0.8407, 0.0007], ["Se", 0.3301, 0.8408, 0.1301], ["W", 0.8313, 0.5073, 0.0653], ["Se", 0.4977, 0.1742, 0.0003], ["Se", 0.498, 0.1743, 0.1302], ["W", 0.9979, 0.8408, 0.0653], ["Se", 0.6646, 0.5075, 0.0005], ["Se", 0.6646, 0.5072, 0.1302], ["W", 0.9978, 0.3409, 0.0652], ["Se", 0.6646, 0.0073, 0.0007], ["Se", 0.6663, 0.0094, 0.1293], ["O", 0.3072, 0.1009, 0.7695], ["O", 0.9679, 0.3146, 0.7133], ["O", 0.0977, 0.0577, 0.6724], ["O", 0.6868, 0.0565, 0.3187], ["O", 0.8343, 0.5018, 0.514], ["O", 0.6388, 0.4332, 0.4496], ["N", 0.3382, 0.2968, 0.3331], ["Hf", 0.7287, 0.7343, 0.3791], ["O", 0.1076, 0.7029, 0.3228], ["Hf", 0.7918, 0.2002, 0.7549], ["Hf", 0.1579, 0.1273, 0.3619], ["O", 0.5097, 0.7512, 0.5272], ["Hf", 0.7198, 0.7792, 0.5364], ["Hf", 0.05, 0.8477, 0.4294], ["Hf", 0.8627, 0.0575, 0.3462], ["O", 0.4328, 0.5037, 0.7714], ["O", 0.9948, 0.4109, 0.5606], ["Hf", 0.3797, 0.0178, 0.3792], ["Hf", 0.8695, 0.6982, 0.7576], ["O", 0.1145, 0.1474, 0.5231], ["N", 0.7179, 0.5285, 0.7078], ["O", 0.7157, 0.8484, 0.323], ["Hf", 0.2471, 0.6759, 0.3803], ["Hf", 0.1526, 0.7418, 0.6525], ["O", 0.765, 0.3365, 0.64], ["O", 0.47, 0.3391, 0.8286], ["Hf", 0.3942, 0.5539, 0.4914], ["O", 0.1811, 0.9657, 0.3545], ["O", 0.8694, 0.3567, 0.8009], ["Hf", 0.375, 0.6237, 0.7262], ["N", 0.7684, 0.6536, 0.5789], ["Hf", 0.5806, 0.5566, 0.8242], ["Hf", 0.9529, 0.6932, 0.5555], ["O", 0.2449, 0.4216, 0.6831], ["O", 0.9628, 0.227, 0.6207], ["Hf", 0.5402, 0.862, 0.3067], ["O", 0.7933, 0.8074, 0.6979], ["O", 0.586, 0.5462, 0.3524], ["Hf", 0.1382, 0.9663, 0.7324], ["O", 0.9124, 0.9776, 0.5871], ["O", 0.7576, 0.0483, 0.6902], ["O", 0.4894, 0.139, 0.642], ["O", 0.4073, 0.3648, 0.5294], ["O", 0.7358, 0.3972, 0.365], ["O", 0.7758, 0.0422, 0.4185], ["O", 0.144, 0.2133, 0.7567], ["N", 0.3435, 0.6911, 0.45], ["Hf", 0.3737, 0.4869, 0.3584], ["O", 0.7013, 0.7345, 0.7924], ["O", 0.9083, 0.8456, 0.4928], ["O", 0.5481, 0.0295, 0.4138], ["O", 0.2315, 0.5761, 0.7784], ["O", 0.9917, 0.5964, 0.6082], ["O", 0.138, 0.0457, 0.4447], ["Hf", 0.9542, 0.4119, 0.6403], ["O", 0.6102, 0.2654, 0.5335], ["O", 0.4155, 0.6734, 0.3374], ["Hf", 0.0902, 0.2388, 0.6859], ["O", 0.312, 0.0773, 0.5491], ["O", 0.7574, 0.5542, 0.8235], ["O", 0.0945, 0.857, 0.5967], ["Hf", 0.4386, 0.7282, 0.6057], ["O", 0.0485, 0.1882, 0.4074], ["O", 0.6173, 0.7631, 0.428], ["O", 0.0556, 0.56, 0.6936], ["Hf", 0.0245, 0.3547, 0.4218], ["N", 0.4906, 0.6075, 0.6556], ["O", 0.5204, 0.9367, 0.6223], ["Hf", 0.9381, 0.0433, 0.4675], ["O", 0.2683, 0.7481, 0.5747], ["O", 0.0435, 0.5502, 0.4135], ["Hf", 0.7736, 0.029, 0.6136], ["O", 0.4144, 0.3131, 0.692], ["Hf", 0.589, 0.9078, 0.4613], ["O", 0.075, 0.7469, 0.4917], ["Hf", 0.6098, 0.3341, 0.6793], ["O", 0.3956, 0.182, 0.4263], ["O", 0.9145, 0.9252, 0.3939], ["O", 0.7526, 0.9606, 0.5082], ["O", 0.0267, 0.7767, 0.6988], ["O", 0.5268, 0.1855, 0.3441], ["O", 0.3979, 0.438, 0.4277], ["O", 0.9044, 0.2587, 0.3542], ["O", 0.6619, 0.8224, 0.6061], ["N", 0.5121, 0.8336, 0.7347], ["O", 0.9871, 0.8929, 0.7793], ["O", 0.5094, 0.8378, 0.2335], ["Hf", 0.7102, 0.2005, 0.3761], ["O", 0.3042, 0.6926, 0.6653], ["Hf", 0.8411, 0.4982, 0.4301], ["Hf", 0.1048, 0.0364, 0.5942], ["O", 0.3123, 0.5118, 0.5699], ["O", 0.3747, 0.8669, 0.3361], ["Hf", 0.2764, 0.7868, 0.499], ["O", 0.9463, 0.2207, 0.4981], ["O", 0.0296, 0.0962, 0.3077], ["O", 0.1846, 0.4177, 0.4807], ["O", 0.9999, 0.648, 0.7884], ["O", 0.2858, 0.9148, 0.6954], ["O", 0.1954, 0.2509, 0.6099], ["O", 0.2387, 0.8476, 0.4233], ["Hf", 0.6894, 0.6464, 0.6542], ["O", 0.7089, 0.1264, 0.5659], ["Hf", 0.0396, 0.5111, 0.7691], ["Hf", 0.5392, 0.3546, 0.383], ["Hf", 0.6308, 0.4588, 0.5346], ["O", 0.6098, 0.1755, 0.7307], ["O", 0.5666, 0.4215, 0.6131], ["Hf", 0.3038, 0.1875, 0.4932], ["Hf", 0.5043, 0.0861, 0.5709], ["O", 0.8807, 0.684, 0.3972], ["O", 0.1914, 0.4713, 0.3703], ["Hf", 0.112, 0.3241, 0.5499], ["Hf", 0.3836, 0.4143, 0.6279], ["Hf", 0.7079, 0.8848, 0.7472], ["O", 0.5947, 0.5987, 0.5032], ["Hf", 0.3383, 0.2846, 0.7638], ["O", 0.4568, 0.9529, 0.5076], ["O", 0.5286, 0.5918, 0.8914], ["Hf", 0.4834, 0.9837, 0.6959], ["N", 0.8202, 0.3096, 0.4442], ["Hf", 0.8137, 0.2985, 0.5228], ["N", 0.7873, 0.0495, 0.796], ["H", 0.1316, 0.7982, 0.3204], ["H", 0.0116, 0.6506, 0.3295], ["H", 0.3507, 0.2802, 0.2948], ["H", 0.5535, 0.8964, 0.2041], ["H", 0.5276, 0.6671, 0.9072], ["H", 0.7857, 0.4875, 0.8257], ["H", 0.4856, 0.2709, 0.8433], ["H", 0.8257, 0.0552, 0.8321]]}, "structure_after_r2scan": {"lattice_angstrom": [[11.424, 0.0, 0.0], [-5.712, 9.894, 0.0], [0.0, 0.0, 25.655]], "sites_fractional": [["W", 0.1357, 0.6923, 0.0592], ["Se", 0.8021, 0.359, 0.9937], ["Se", 0.8024, 0.3589, 0.1243], ["W", 0.3019, 0.0251, 0.0591], ["Se", 0.9688, 0.6919, 0.994], ["Se", 0.9689, 0.6923, 0.1242], ["W", 0.1358, 0.1922, 0.0589], ["Se", 0.8021, 0.8584, 0.9935], ["Se", 0.8019, 0.8583, 0.1241], ["W", 0.3011, 0.5243, 0.0588], ["Se", 0.9689, 0.192, 0.9937], ["Se", 0.9691, 0.192, 0.124], ["W", 0.4681, 0.8591, 0.0594], ["Se", 0.1349, 0.5253, 0.9938], ["Se", 0.1351, 0.5249, 0.1241], ["W", 0.4689, 0.359, 0.0589], ["Se", 0.1354, 0.0252, 0.9938], ["Se", 0.1353, 0.0254, 0.1241], ["W", 0.6359, 0.6919, 0.0588], ["Se", 0.3023, 0.3587, 0.9935], ["Se", 0.3021, 0.3585, 0.124], ["W", 0.8027, 0.025, 0.0589], ["Se", 0.468, 0.6931, 0.9949], ["Se", 0.4681, 0.6905, 0.1237], ["W", 0.6357, 0.193, 0.059], ["Se", 0.302, 0.8587, 0.994], ["Se", 0.3017, 0.8588, 0.1246], ["W", 0.8022, 0.5252, 0.0592], ["Se", 0.4687, 0.1921, 0.9939], ["Se", 0.4686, 0.1923, 0.124], ["W", 0.9686, 0.8587, 0.0589], ["Se", 0.6363, 0.5252, 0.9939], ["Se", 0.6354, 0.5255, 0.1241], ["W", 0.9683, 0.3584, 0.0589], ["Se", 0.6353, 0.0254, 0.9941], ["Se", 0.6366, 0.0266, 0.1237], ["O", 0.3165, 0.0962, 0.7712], ["O", 0.9746, 0.3069, 0.7154], ["O", 0.1069, 0.0519, 0.675], ["O", 0.6941, 0.0509, 0.3216], ["O", 0.8439, 0.4965, 0.5162], ["O", 0.6476, 0.4288, 0.452], ["N", 0.3483, 0.2936, 0.335], ["Hf", 0.7372, 0.7297, 0.3811], ["O", 0.1182, 0.7038, 0.3252], ["Hf", 0.798, 0.1947, 0.7566], ["Hf", 0.1684, 0.1245, 0.3642], ["O", 0.518, 0.7462, 0.5287], ["Hf", 0.7276, 0.7726, 0.5381], ["Hf", 0.0574, 0.8427, 0.4313], ["Hf", 0.8706, 0.0513, 0.3486], ["O", 0.4425, 0.4989, 0.7721], ["O", 0.0035, 0.4047, 0.5633], ["Hf", 0.3888, 0.0138, 0.3811], ["Hf", 0.8779, 0.6935, 0.7601], ["O", 0.1216, 0.1402, 0.5254], ["N", 0.726, 0.5229, 0.7097], ["O", 0.7238, 0.843, 0.3251], ["Hf", 0.2571, 0.6719, 0.3815], ["Hf", 0.1605, 0.7346, 0.6547], ["O", 0.7732, 0.3318, 0.6415], ["O", 0.4818, 0.3376, 0.831], ["Hf", 0.4022, 0.5496, 0.4927], ["O", 0.1904, 0.9627, 0.356], ["O", 0.8737, 0.3498, 0.8024], ["Hf", 0.3808, 0.6154, 0.7274], ["N", 0.7757, 0.6457, 0.5801], ["Hf", 0.5874, 0.5548, 0.8257], ["Hf", 0.9621, 0.6871, 0.5581], ["O", 0.2503, 0.4187, 0.6826], ["O", 0.9683, 0.2183, 0.6229], ["Hf", 0.5501, 0.8583, 0.3073], ["O", 0.8028, 0.8025, 0.6993], ["O", 0.5957, 0.5423, 0.3547], ["Hf", 0.1483, 0.959, 0.7341], ["O", 0.9203, 0.97, 0.5895], ["O", 0.7552, 0.0407, 0.6908], ["O", 0.4961, 0.1334, 0.6431], ["O", 0.4143, 0.357, 0.5326], ["O", 0.7452, 0.3924, 0.3677], ["O", 0.7835, 0.0372, 0.4208], ["O", 0.1564, 0.2157, 0.7592], ["N", 0.3534, 0.6887, 0.4513], ["Hf", 0.3837, 0.4834, 0.3596], ["O", 0.7102, 0.7302, 0.7931], ["O", 0.9155, 0.8412, 0.4948], ["O", 0.5563, 0.026, 0.4168], ["O", 0.2378, 0.5673, 0.7801], ["O", 0.9993, 0.5894, 0.6106], ["O", 0.1461, 0.0398, 0.4466], ["Hf", 0.9619, 0.4052, 0.6428], ["O", 0.6192, 0.2602, 0.5354], ["O", 0.4247, 0.6693, 0.338], ["Hf", 0.1004, 0.2348, 0.6884], ["O", 0.3201, 0.0687, 0.5497], ["O", 0.7648, 0.5519, 0.8261], ["O", 0.1028, 0.8508, 0.5991], ["Hf", 0.4458, 0.721, 0.6071], ["O", 0.057, 0.1823, 0.4099], ["O", 0.6265, 0.7575, 0.4307], ["O", 0.0631, 0.5532, 0.696], ["Hf", 0.0342, 0.3503, 0.4236], ["N", 0.4984, 0.6003, 0.6569], ["O", 0.5251, 0.9297, 0.6227], ["Hf", 0.9452, 0.0378, 0.4701], ["O", 0.2742, 0.7412, 0.5756], ["O", 0.0524, 0.5452, 0.415], ["Hf", 0.7813, 0.0234, 0.6149], ["O", 0.4206, 0.3077, 0.694], ["Hf", 0.5968, 0.9027, 0.4637], ["O", 0.0813, 0.7419, 0.4934], ["Hf", 0.6163, 0.3278, 0.6814], ["O", 0.4021, 0.1781, 0.4283], ["O", 0.9212, 0.9199, 0.3968], ["O", 0.7604, 0.9558, 0.511], ["O", 0.0343, 0.7699, 0.7009], ["O", 0.5355, 0.1814, 0.3467], ["O", 0.4066, 0.434, 0.4292], ["O", 0.9129, 0.2528, 0.3567], ["O", 0.6696, 0.8157, 0.6079], ["N", 0.5184, 0.8255, 0.7358], ["O", 0.998, 0.8886, 0.7813], ["O", 0.5223, 0.8423, 0.2338], ["Hf", 0.7192, 0.1955, 0.3791], ["O", 0.3122, 0.6863, 0.6667], ["Hf", 0.8504, 0.4932, 0.4321], ["Hf", 0.1115, 0.0297, 0.5969], ["O", 0.3213, 0.5067, 0.5712], ["O", 0.3868, 0.8647, 0.3382], ["Hf", 0.2838, 0.7828, 0.5005], ["O", 0.9549, 0.2156, 0.5006], ["O", 0.0386, 0.091, 0.3106], ["O", 0.1931, 0.411, 0.4824], ["O", 0.0084, 0.6416, 0.7903], ["O", 0.2951, 0.9079, 0.6972], ["O", 0.2023, 0.2438, 0.6119], ["O", 0.2469, 0.8431, 0.425], ["Hf", 0.6984, 0.6408, 0.6558], ["O", 0.7163, 0.1204, 0.5675], ["Hf", 0.0459, 0.5036, 0.7712], ["Hf", 0.5478, 0.3505, 0.3852], ["Hf", 0.6394, 0.4531, 0.5366], ["O", 0.6155, 0.1697, 0.7322], ["O", 0.5751, 0.4151, 0.6153], ["Hf", 0.3097, 0.1812, 0.4956], ["Hf", 0.5124, 0.0802, 0.5725], ["O", 0.8883, 0.6792, 0.3993], ["O", 0.2018, 0.4676, 0.3725], ["Hf", 0.1199, 0.3185, 0.552], ["Hf", 0.3921, 0.4078, 0.6282], ["Hf", 0.7148, 0.8785, 0.748], ["O", 0.6003, 0.5914, 0.5058], ["Hf", 0.3486, 0.2798, 0.7665], ["O", 0.4653, 0.947, 0.5093], ["O", 0.5308, 0.6006, 0.8896], ["Hf", 0.4937, 0.9776, 0.6971], ["N", 0.8304, 0.3053, 0.4465], ["Hf", 0.822, 0.2937, 0.5254], ["N", 0.7979, 0.045, 0.7962], ["H", 0.142, 0.7993, 0.3232], ["H", 0.0217, 0.6505, 0.3308], ["H", 0.3611, 0.2784, 0.2967], ["H", 0.5582, 0.9033, 0.2046], ["H", 0.4992, 0.6601, 0.9007], ["H", 0.7918, 0.4841, 0.8285], ["H", 0.5043, 0.2733, 0.845], ["H", 0.8439, 0.0484, 0.8305]]}, "definitions": "The barrier for holes is the channel's valence edge less the insulator's, and that for electrons is the insulator's conduction edge less the channel's. By our own rule, the glass's valence edge passes over one filled level for every 20 anions, which in oxides usually puts it 0.2 to 0.7 eV under the highest, and with nitrogen can put it further. Its conduction edge passes over up to as many empty levels that are spread over fewer than ten atoms.", "run_times": ["r²SCAN and HSE06 on the channel in our DFT code, 2 runs (3 to 12 atoms): 24 to 45 s each on 16 vCPUs (AMD EPYC, Intel Xeon).", "melt, quench and vibrations of the glass with PET-MAD, 6 runs (99 atoms): 1,754 to 2,446 s each on 4 vCPUs (AMD EPYC).", "r²SCAN relaxation of the glass in our DFT code, 6 runs (99 atoms): 129 to 827 s each on 16 vCPUs (AMD EPYC, Intel Xeon).", "levels of the glass in our DFT code, once with HSE06 and twice with dielectric-dependent PBE0, 6 runs (99 atoms): 423 to 873 s each on 16 vCPUs (AMD EPYC, Intel Xeon).", "melt and quench of the film with PET-MAD, 16 runs (131 atoms): 1,026 to 1,591 s each on 4 vCPUs (AMD EPYC, Intel Xeon).", "relaxation of the sheet on the film with PET-MAD and D3, 16 runs (167 atoms): 331 to 886 s each on 4 vCPUs (AMD EPYC).", "r²SCAN+rVV10 relaxation of the stack in our DFT code, 16 runs (167 atoms): 111 to 296 s each on 16 vCPUs (AMD EPYC, Intel Xeon)."]}